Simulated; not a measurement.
{"formula": "Li5AgS3", "space_group": "C2/c", "property": "band gap", "method": {"name": "HSE06, without phonons or spin–orbit coupling, but for the values that name the coupling", "program": "dft", "known_error": "In our tests on 80 compounds of Cu or Ag, HSE06 missed the measured gap by 0.35 eV on average, and was usually too narrow."}, "values": {"band_gap_eV": 3.38, "gap_type": "direct", "valence_top_at": "Γ", "conduction_bottom_at": "Γ", "least_direct_gap_eV": 3.38, "band_gap_with_spin_orbit_eV": 3.37}, "structure": {"cell": {"a": 12.987, "b": 5.799, "c": 8.169, "beta": 108.37}, "sites": [["Li", "4e", 0, 0.2374, 0.25], ["Li", "8f", 0.1644, 0.257, 0.5855], ["Li", "8f", 0.1663, 0.2453, 0.0801], ["Ag", "4e", 0, 0.7244, 0.25], ["S", "4a", 0, 0, 0], ["S", "8f", 0.1737, 0.4849, 0.3365]], "relaxed_in": "r²SCAN", "starting_structure": "a calculated one from the Alexandria database"}, "ground_state": {"method": "r²SCAN", "program": "dft", "energy_above_hull_meV_per_atom": 17, "band_gap_eV": 2.78, "magnetic_order": "none"}, "notes_on_the_results": {"notes": ["The gap with spin–orbit coupling is HSE06's, less the 0.01 eV that the coupling takes from the gap in r²SCAN on this structure."]}, "run_times": {"this_property": ["HSE06 single point with band energies (18 atoms, 36 k-points, bands at 2 k-points): 22 s on 16 vCPUs (Intel Xeon).", "r²SCAN+SOC single point with band energies (18 atoms, 36 k-points, with a search for the band edges over many further k-points): 17 s on 16 vCPUs (Intel Xeon).", "Together these used 10 vCPU-minutes.", "Of these, the runs added for a study of the band edges with spin–orbit coupling (methods run: r²SCAN+SOC) used 4.5 vCPU-minutes.", "A calculation may also rest on runs that weren't added for it."]}}